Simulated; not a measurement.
{"formula": "FeNiAl2", "space_group": "P4/mmm", "property": "optical response and colour of a metal", "method": {"name": "r²SCAN", "program": "dft", "known_error": "In our tests on 21 metals, its reflectance near 633 nm missed the measured one by 4 percentage points in the median, but by 19 to 28 in copper, TiN and AuAl₂, and in an earlier test by 38 in VN."}, "notes": ["The spectrum is that of independent particles, without local fields or spin–orbit coupling. The free electrons' damping isn't calculated, but taken as 0.1 eV. The transitions between bands are smeared by 0.1 eV, and their lifetimes, which would smooth peaks and dips, are left out.", "A reflectance is a flat surface's at normal incidence, and the colour is that of its mirror reflection in daylight. They and ε are means over polarisations. The film is free-standing and has that mean ε, and the sunlight is AM1.5G. The sphere is far smaller than the wavelength, and a value for a range is a mean over photon energy. The dip is the lowest clear local minimum from 390 to 750 nm, and its place is only rough.", "These are the figures of the magnetic order that is given, and can change much with that order. The plasma energy and colour can be far off if the moments are false.", "The lowest plasmon is taken as the first energy at which ε₁ rises through zero with an ε₂ under 2, or under 5 if that zero is sharp. The strongest peak of energy loss can lie far higher. Over 8 eV ε₁ often grazes zero, so the plasmon can be many eV wide, and another zero could have counted. Its energy hasn't been tested against measurement.", "The remaining notes are on the crystal's structure and ground state.", "r²SCAN puts the magnetic metals Cr, Fe and Co too low in energy beside many of their compounds, so one that has been made can seem unstable, most of all where that element is among its competing phases.", "r²SCAN can give a metal moments that are too large, or that the real one lacks, and can choose the wrong order."], "structure": {"cell": {"a": 4.057, "c": 2.89}, "sites": [["Fe", "1a", 0, 0, 0], ["Ni", "1c", 0.5, 0.5, 0], ["Al", "2e", 0, 0.5, 0.5]], "relaxed_in": "r²SCAN", "starting_structure": "a calculated one from the Open Quantum Materials Database"}, "values": {"unscreened_plasma_energy_of_free_electrons_eV": 2.37, "polarisation_of_plasmon_and_onset": "none, as they are those of the mean ε", "lowest_plasmon_eV": 18.51, "interband_onset_eV": null, "reflectance_percent": {"450 nm": 45, "550 nm": 52, "633 nm": 56, "650 nm": 57}, "permittivity_at_633_nm": {"ε1": -4.0, "ε2": 17}, "dip_in_reflectance": {"wavelength_nm": 480, "reflectance_percent": 41}, "interband_ε2": {"0.5 eV": 64, "0.75 eV": 78, "1 eV": 36, "1.25 eV": 36, "1.5 eV": 31, "2 eV": 16, "3 eV": 10, "5 eV": 7.9}, "plasmonic_quality_−ε1/ε2_at_633_nm": 0.24, "colour_CIELAB": {"L*": 77, "a*": 2, "b*": 8, "C*": 8}, "sunlight_absorbed_by_an_opaque_piece_percent": 43, "daylight_through_a_10_nm_film_percent": 31, "width_of_hyperbolic_range_eV": 0.0, "absorption_of_a_small_sphere_in_water_um2_per_um3": {"400 to 700 nm": 20, "700 to 1350 nm": 4.7}, "mean_interband_ε2_from_800_to_2500_nm": 51}, "ground_state": {"method": "r²SCAN", "program": "dft", "energy_above_hull_meV_per_atom": 14, "magnetic_order": "antiferromagnetic"}, "notes_on_the_results": {"notes": ["The DFT code found the electrons' ground state again for the spectrum, with its own PAW datasets, at the structure that an earlier build had relaxed. The spectrum's ε₁ includes, at each photon energy, the part from the empty bands above those that are summed, and from the atoms' cores where their datasets allow that.", "The mean ε₁ first rises through zero at 0.24 eV, but with an ε₂ of 63 that is too damped to count as a plasmon. The lowest zero that is sharp, or has little loss, is the plasmon at 18.51 eV.", "Up to 8 eV, the mean ε₂ of the transitions between bands has local peaks of 96 at 0.6 eV, 11 at 4.5 eV and 11 at 6.3 eV. It is already over 1 at 0.3 eV, the lowest energy that is looked at, so no onset is given. A clear window, in which it stays under 1 just above the plasmon, is looked for only where the plasmon lies under 5 eV.", "Between 0.5 and 5 eV, a small sphere of it in water absorbs with its most prominent peak at 4.88 eV, where its cross-section for each volume is 49 μm² per μm³ and ε is 0.84 + 8.1i for the polarisation that absorbs most. The sphere's plasmon needs ε₁ near −3.5 and a small ε₂.", "From 2.97 eV to 3.17 eV, ε₁ is negative for one polarisation and positive for another, and that is the widest of several such stretches. But to count as hyperbolic it has to be larger in size than ε₂ in both, and no such range is 0.05 eV wide. Within that stretch it comes nearest at 3.10 eV, where ε is 0.50 + 9.7i across c and −0.49 + 9.5i along c."]}, "run_times": {"this_property": ["r²SCAN single point with independent-particle optics (8 atoms, 864 k-points, 53 empty bands, k·p interpolation between the k-points, spin-polarised): 1.7 min on 16 vCPUs (Intel Xeon)."]}}